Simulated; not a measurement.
{"formula": "Sc5MgIn3", "space_group": "P6_3/mcm", "property": "magnetic ground state among collinear orders", "method": {"name": "r²SCAN", "program": "dft", "known_error": "On metals with no moment on V to Ni or in an f shell in our tests, it told rightly whether a magnet has a net moment or is an antiferromagnet in 4 of 7, gave moments to 7 of 18 that have no magnetic order, and made weak magnets' moments several times too large. Its competing phases and elements may have used any of our builds. Put on one zero, their energies agreed within 0.13 meV per atom in nine of ten, but about one magnetic run in fifty ended in another state."}, "notes": ["The moments are spins alone, and a site's is that within a sphere whose radius is about 0.4 of its atom's shortest bond.", "A label such as Sc1 counts that element's sites, in the structure's order."], "caution": "Some of these results are doubtful; see the notes after them.", "values": {"magnetic_order": "antiferromagnetic", "kind_of_order_is_decided_in_this_method": false, "net_moment_μB_per_formula_unit": 0.0, "site_moments_μB": {"Sc1": [0.39, -0.39], "Sc2": [0.21, -0.21, 0.0], "In": [0.03, -0.03, 0.0]}, "list_of_orders": [{"order": "the ground state's order (spins opposed in none of the Sc1–Sc1 pairs at 3.11 Å, all of the Sc2–Sc2 pairs at 4.77 Å and 1/3 of the Sc1–Sc1 pairs at 5.04 Å)", "energy_meV_per_magnetic_atom": -1.6}, {"order": "parallel spins (0.3 μB on only 2/5 of the Sc)", "energy_meV_per_magnetic_atom": 0}, {"order": "spins opposed in half of the Sc1–Sc1 pairs at 3.11 Å, none of the Sc2–Sc2 pairs at 4.77 Å and none of the Sc1–Sc1 pairs at 5.04 Å (0.3 μB on only 7/10 of the Sc)", "energy_meV_per_magnetic_atom": 1.6}]}, "structure": {"cell": {"a": 8.724, "c": 6.214}, "sites": [["Sc", "4d", "1/3", "2/3", 0], ["Sc", "6g", 0.317, 0, 0.25], ["Mg", "2b", 0, 0, 0], ["In", "6g", 0.6515, 0, 0.25]], "relaxed_in": "r²SCAN", "starting_structure": "a calculated one from the Open Quantum Materials Database"}, "ground_state": {"method": "r²SCAN", "program": "dft", "energy_above_hull_meV_per_atom": 0}, "notes_on_the_results": {"notes": ["By their coarse meshes of k-points, the list's energies can be several meV off.", "The magnetic order is undecided, since the lowest states are too close to rank with confidence. One of them has a net moment of 1.5 μB per formula unit, and the values are for another. Spins are parallel out to 4.46 Å, and opposed in all of the Sc2–Sc2 pairs at 4.79 Å and in 1/3 of the Sc1–Sc1 pairs at 5.04 Å. The spins form (100) layers 2.6 to 4.9 Å apart, two up and two down. DFT often gives a metal weak moments that the real one lacks, so this one's may not be real.", "This is the lowest state found from 14 collinear starts. The list's distances and energies, per magnetic atom, are from rougher runs with fewer k-points, on the structure relaxed from parallel spins. With the two compared states relaxed and with the full k-points, this state lies 2.0 meV per magnetic atom below parallel spins. The list leaves out further states, from +4.7 up. The atoms that count as magnetic here are 4/5 of the Sc.", "In its magnetic order, a distortion strains the crystal by up to 0.3% and shifts atoms by up to 0.02 Å, which is averaged out in the structure that is given."]}}